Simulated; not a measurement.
{"formula": "Fe2Sb", "space_group": "I4/mmm", "property": "magnetic ground state among collinear orders", "method": {"name": "r²SCAN", "program": "dft", "known_error": "On metals of V to Ni other than oxides and halides in our tests, it told rightly whether a magnet has a net moment or is an antiferromagnet in 82 of 96, made strong magnets' net moments 14% too large on average, and gave moments to 13 of 22 that have no magnetic order. Its competing phases and elements may have used any of our builds. Put on one zero, their energies agreed within 0.13 meV per atom in nine of ten, but about one magnetic run in fifty ended in another state."}, "notes": ["The moments are spins alone, and a site's is that within a sphere whose radius is about 0.4 of its atom's shortest bond.", "A label such as Fe1 counts that element's sites, in the structure's order.", "The values with spin–orbit coupling rest on a further run, with no atom moved and the spins started along c. All the others leave it out.", "r²SCAN puts the magnetic metals Cr, Fe and Co too low in energy beside many of their compounds, so one that has been made can seem unstable, most of all where that element is among its competing phases.", "Plain r²SCAN's moments in the antiferromagnetic metals that we tested were about right where the measured ones are large, but 1 to 2 μB too high where those are about 2 μB or less. Plain r²SCAN also gives moments, small or large, to many metals that have no magnetic order."], "caution": "Some of these results are doubtful; see the notes after them.", "structure": {"cell": {"a": 4.033, "c": 12.096}, "sites": [["Fe", "4c", 0, 0.5, 0], ["Fe", "4e", 0, 0, 0.1191], ["Sb", "4e", 0, 0, 0.3482]], "relaxed_in": "r²SCAN", "starting_structure": "a calculated one from the Alexandria database"}, "values": {"magnetic_order": "antiferromagnetic", "kind_of_order_is_decided_in_this_method": false, "net_moment_μB_per_formula_unit": 0.0, "site_moments_μB": {"Fe1": [2.7, -2.7], "Fe2": [3.0, -3.0], "Sb": [0.04, -0.04]}, "with_spin_orbit": {"sizes_of_spin_moments_μB": {"Fe": {"from": 2.71, "to": 3.02}}}, "without_it_on_the_same_k_points": {"sizes_of_spin_moments_μB": {"Fe": {"from": 2.71, "to": 3.02}}}, "list_of_orders": [{"order": "parallel spins", "energy_meV_per_magnetic_atom": 0}, {"order": "the ground state's order (spins opposed in none of the Fe1–Fe2 pairs at 2.48 Å, all of the Fe2–Fe2 pairs at 4.26 Å and all of the Fe1–Fe2 pairs at 5.03 Å)", "energy_meV_per_magnetic_atom": 2.6}, {"order": "spins opposed in 1/4 of the Fe1–Fe2 pairs at 2.48 Å, half of the Fe2–Fe2 pairs at 4.26 Å and half of the Fe1–Fe2 pairs at 5.03 Å", "energy_meV_per_magnetic_atom": 143}, {"order": "spins opposed in all of the Fe1–Fe2 pairs at 2.48 Å, all of the Fe2–Fe2 pairs at 4.26 Å and none of the Fe1–Fe2 pairs at 5.03 Å", "energy_meV_per_magnetic_atom": 502}]}, "ground_state": {"method": "r²SCAN", "program": "dft", "energy_above_hull_meV_per_atom": 31}, "notes_on_the_results": {"notes": ["By their coarse meshes of k-points, the list's energies can be several meV off.", "The magnetic order is undecided, since the lowest states are too close to rank with confidence. One of them has a net moment of 5.5 μB per formula unit, and the values are for another. Spins are parallel out to 4.03 Å, and opposed in all of the Fe2–Fe2 pairs at 4.26 Å and in none of the Fe1–Fe2 pairs at 4.73 Å. The spins form (001) layers 1.4 to 3.2 Å apart, three up and three down.", "This is the lowest state found from 15 collinear starts. The list's distances and energies, per Fe, are from rougher runs with fewer k-points, on the structure relaxed from parallel spins. With the full k-points, and relaxed only where that promised a gain, this state lies 1.2 meV per Fe below parallel spins. Relaxing this order promised next to no gain, so its structure is the one to which the parallel start relaxed. The list leaves out further states, from +151 up."]}}